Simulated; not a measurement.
{"formula": "Co2SnGe", "space_group": "P2_1/c", "property": "relaxed structure and formation energy", "method": {"name": "r²SCAN", "program": "dft", "known_error": "On alloys and other crystals with few anions or none in our tests, it missed measured formation enthalpies by 0.05 eV per atom and volumes by 1.5% on average. Its competing phases and elements may have used any of our builds. Put on one zero, their energies agreed within 0.13 meV per atom in nine of ten, but about one magnetic run in fifty ended in another state."}, "notes": ["A learned potential took the relaxation's first steps, and DFT finished it. No distortion of lower symmetry was looked for, except any that an order of spins or orbitals brings, so the crystal may be unstable against one.", "The values with spin–orbit coupling rest on a further run, with no atom moved. All the others leave it out.", "The hull is built from a list of measured and predicted phases of these elements, in the same method. Most of those were relaxed by a learned potential and then loosely by DFT, which in a few left the potential's cell as it was.", "In our tests the cohesive energies of 22 transition metals missed by 0.4 eV per atom on average, and a compound carries its elements' errors in proportion.", "The states at the Fermi level are averaged over about 0.1 eV.", "A label such as Co1 counts that element's sites, in the structure's order.", "Our list of phases has no other structure of this formula, so none was compared.", "r²SCAN puts the magnetic metals Cr, Fe and Co too low in energy beside many of their compounds, so one that has been made can seem unstable, most of all where that element is among its competing phases. In our tests, the formation energies of CoSb, Co₂P, Zr₂Co, HfCo₂, FeGe, FeSi and Cr₃Si lay about 0.1 to 0.2 eV per atom above measured ones, but those of Pt's alloys with Cr or Fe (CrPt₃, FePt, FePt₃ and Fe₃Pt) lay about as far below. r²SCAN puts grey tin, the reference for Sn, about 0.1 eV per atom too far below white tin, the metal (against the real difference in Mehl et al., arXiv:2010.07168). So a metal's formation energy can be about 0.1 eV too high for each Sn atom, as our fit to measured intermetallics also finds, with a wide scatter. That changes its energy above the hull only where elemental Sn is a competing phase."], "structure": {"cell": {"a": 6.924, "b": 6.291, "c": 5.351, "beta": 90.16}, "sites": [["Co", "4e", 0.0904, 0.2119, 0.0047], ["Co", "4e", 0.3279, 0.7242, 0.4915], ["Sn", "4e", 0.3805, 0.0979, 0.278], ["Ge", "4e", 0.1183, 0.5525, 0.2041]], "relaxed_in": "r²SCAN", "before_relaxation": {"source": "a calculated one from the Alexandria database", "space_group": "P2_1/c", "cell": {"a": 6.939, "b": 6.354, "c": 5.432, "beta": 90.13}, "sites": [["Co", "4e", 0.0898, 0.2102, 0.0048], ["Co", "4e", 0.3266, 0.7224, 0.4911], ["Sn", "4e", 0.3811, 0.0977, 0.2779], ["Ge", "4e", 0.1183, 0.5502, 0.2031]]}}, "values": {"formation_energy_eV_per_atom": 0.046, "energy_above_hull_meV_per_atom": 98, "cohesive_energy_eV_per_atom": 4.1, "band_gap_eV": 0.0, "states_at_fermi_level_per_eV_per_atom": 0.63, "unenhanced_sommerfeld_coefficient_mJ_per_K2_per_mol_of_atoms": 1.48, "density_g_per_cm3": 8.81, "volume_Å3_per_atom": 14.57, "magnetic_order": "none", "formation_energy_with_spin_orbit_eV_per_atom": 0.046, "band_gap_with_spin_orbit_eV": 0.0, "states_at_fermi_level_with_spin_orbit_per_eV_per_atom": 0.63, "dimensions_of_bonding": 3, "is_polar": false, "nearest_neighbours_Å": {"Co–Ge": 2.32, "Co–Sn": 2.57}, "neighbours": {"Co1": "4 Ge (1 at 2.32, 2 at 2.35 and 1 at 2.40 Å), 2 Sn at 2.58 and 2.64 Å and 4 Co (2 at 2.72, 1 at 2.90 and 1 at 2.95 Å)", "Co2": "2 Ge at 2.32 and 2.37 Å, 4 Sn (1 at 2.57, 2 at 2.61 and 1 at 2.64 Å) and 3 Co (2 at 2.70 and 1 at 2.90 Å)", "Sn": "6 Co at 2.57 to 2.64 Å, 1 Ge at 3.07 Å and 1 Sn at 3.14 Å", "Ge": "6 Co at 2.32 to 2.40 Å, 1 Ge at 2.81 Å and 1 Sn at 3.07 Å"}, "lowest_mixture_of_other_formulas": [{"formula": "CoGe", "space_group": "Pnma", "share_of_atoms": 0.5, "formation_energy_eV_per_atom": -0.104, "structure_is_by_analogy": true}, {"formula": "Co", "share_of_atoms": 0.25}, {"formula": "Sn", "share_of_atoms": 0.25}], "energy_above_that_mixture_meV_per_atom": 98}, "notes_on_the_results": {"notes": ["The formation energy is relative to ferromagnetic fcc Co (lower in r²SCAN than its usual form), grey Sn and diamond Ge.", "No lower state came from starting with parallel or opposed spins. The first, coarse run had moments, which died in the relaxation."]}, "run_times": {"relaxation_and_ground_state": ["The learned potential PET-OMat, first guess at the structure, which DFT may not use (16 atoms): 10 s on 4 vCPUs (Intel Xeon).", "r²SCAN single point, 8 runs (16 atoms): from 28 s (144 k-points, light settings) to 3.9 min (144 k-points, spin-polarised, light settings) on 4 vCPUs (Intel Xeon), summing to 13 min.", "r²SCAN single point, 3 runs (16 atoms, 144 k-points, spin-polarised, light settings): 13 to 52 s each on 16 vCPUs, summing to 83 s.", "r²SCAN relaxation (16 atoms, 160 k-points, spin-polarised, 6 steps): 63 s on 16 vCPUs (Intel Xeon).", "r²SCAN relaxation (16 atoms, 160 k-points, spin-polarised, 6 steps): 6 s on one H100 GPU.", "r²SCAN single point with band energies (16 atoms, 200 k-points, bands at 272 k-points): 2.2 min on 4 vCPUs (Intel Xeon Platinum 8124M).", "r²SCAN single point with density of states (16 atoms, 90 k-points, 720-point k-mesh for the density of states): 64 s on 4 vCPUs (Intel Xeon 6975P-C).", "r²SCAN+SOC single point with density of states (16 atoms, 90 k-points, 720-point k-mesh for the density of states): 86 s on 16 vCPUs (AMD EPYC).", "Together these used 2.2 vCPU-hours and 6 s of an H100."]}}